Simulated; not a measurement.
{"formula": "La2Pd3InSn4", "space_group": "P-4m2", "property": "relaxed structure and formation energy", "method": {"name": "r²SCAN", "program": "dft", "known_error": "On alloys and other crystals with few anions or none in our tests, it missed measured formation enthalpies by 0.05 eV per atom and volumes by 1.5% on average. Its competing phases and elements may have used any of our builds. Put on one zero, their energies agreed within 0.13 meV per atom in nine of ten, but about one magnetic run in fifty ended in another state."}, "notes": ["A learned potential took the relaxation's first steps, and DFT finished it. No distortion of lower symmetry was looked for, except any that an order of spins or orbitals brings, so the crystal may be unstable against one.", "The values with spin–orbit coupling rest on a further run, with no atom moved. All the others leave it out.", "The hull is built from a list of measured and predicted phases of these elements, in the same method. Most of those were relaxed by a learned potential and then loosely by DFT, which in a few left the potential's cell as it was.", "In our tests the cohesive energies of 22 transition metals missed by 0.4 eV per atom on average, and a compound carries its elements' errors in proportion.", "The states at the Fermi level are averaged over about 0.1 eV.", "A label such as Pd1 counts that element's sites, in the structure's order.", "Our list of phases has no other structure of this formula, so none was compared.", "r²SCAN puts grey tin, the reference for Sn, about 0.1 eV per atom too far below white tin, the metal (against the real difference in Mehl et al., arXiv:2010.07168). So a metal's formation energy can be about 0.1 eV too high for each Sn atom, as our fit to measured intermetallics also finds, with a wide scatter. That changes its energy above the hull only where elemental Sn is a competing phase."], "values": {"formation_energy_eV_per_atom": -0.782, "energy_above_hull_meV_per_atom": 27, "cohesive_energy_eV_per_atom": 4.34, "band_gap_eV": 0.0, "states_at_fermi_level_per_eV_per_atom": 0.36, "unenhanced_sommerfeld_coefficient_mJ_per_K2_per_mol_of_atoms": 0.85, "density_g_per_cm3": 8.34, "volume_Å3_per_atom": 23.64, "magnetic_order": "none", "formation_energy_with_spin_orbit_eV_per_atom": -0.78, "band_gap_with_spin_orbit_eV": 0.0, "states_at_fermi_level_with_spin_orbit_per_eV_per_atom": 0.36, "dimensions_of_bonding": 3, "is_polar": false, "nearest_neighbours_Å": {"Pd–Sn": 2.6, "In–Sn": 2.83, "La–Sn": 3.46}, "neighbours": {"La": "8 Sn (4 at 3.46 and 4 at 3.58 Å), 6 Pd (4 at 3.47 and 2 at 3.73 Å) and 2 In at 3.73 Å", "Pd1": "4 Sn at 2.83 Å, 4 In at 3.21 Å and 4 La at 3.73 Å", "Pd2": "5 Sn (1 at 2.60 and 4 at 2.69 Å) and 4 La at 3.47 Å", "In": "4 Sn at 2.83 Å, 4 Pd at 3.21 Å and 4 La at 3.73 Å", "Sn1 and Sn2": "4 Pd at 2.69 Å, 4 Sn at 3.21 Å and 4 La at 3.58 Å [distorted cuboctahedron]", "Sn3": "3 Pd (1 at 2.60 and 2 at 2.83 Å), 2 In at 2.83 Å and 4 La at 3.46 Å"}, "lowest_mixture_of_other_formulas": [{"formula": "La3Pd4Sn6", "space_group": "Pnma", "share_of_atoms": 0.433, "formation_energy_eV_per_atom": -0.867, "structure_is_from": "the Materials Project"}, {"formula": "LaPdSn2", "space_group": "Cmcm", "share_of_atoms": 0.4, "formation_energy_eV_per_atom": -0.85, "structure_is_from": "the Materials Project"}, {"formula": "Pd2In3", "space_group": "P-3m1", "share_of_atoms": 0.167, "formation_energy_eV_per_atom": -0.556, "structure_is_from": "the Materials Project"}], "energy_above_that_mixture_meV_per_atom": 27}, "structure": {"cell": {"a": 4.539, "c": 11.472}, "sites": [["La", "2g", 0, 0.5, 0.2583], ["Pd", "1a", 0, 0, 0], ["Pd", "2g", 0, 0.5, 0.6266], ["In", "1b", 0.5, 0.5, 0], ["Sn", "1c", 0.5, 0.5, 0.5], ["Sn", "1d", 0, 0, 0.5], ["Sn", "2g", 0, 0.5, 0.8532]], "relaxed_in": "r²SCAN", "before_relaxation": {"source": "a calculated one from the Alexandria database", "space_group": "P-4m2", "cell": {"a": 4.56, "c": 11.545}, "sites": [["La", "2g", 0, 0.5, 0.258], ["Pd", "1a", 0, 0, 0], ["Pd", "2g", 0, 0.5, 0.6272], ["In", "1b", 0.5, 0.5, 0], ["Sn", "1c", 0.5, 0.5, 0.5], ["Sn", "1d", 0, 0, 0.5], ["Sn", "2g", 0, 0.5, 0.8527]]}}, "notes_on_the_results": {"notes": ["The formation energy is relative to double hcp La, fcc Pd (ferromagnetic in r²SCAN, unlike the real metal; the moments lower that metal by about 10 meV per Pd atom), tetragonal In and grey Sn.", "No lower state came from starting with parallel or opposed spins."]}, "run_times": {"relaxation_and_ground_state": ["The learned potential PET-MAD, first guess at the structure, which DFT may not use (10 atoms): 10 s on 4 vCPUs (Intel Xeon).", "r²SCAN single point, 9 runs: from 14 s (10 atoms, 128 k-points, light settings) to 56 s (20 atoms, 64 k-points, spin-polarised, light settings) on 4 vCPUs (AMD EPYC), summing to 4.7 min.", "r²SCAN single point, 2 runs (20 atoms, 64 k-points, spin-polarised, light settings): 20 to 26 s each on 16 vCPUs (AMD EPYC).", "r²SCAN relaxation (10 atoms, 192 k-points, 5 steps): 14 s on 16 vCPUs (AMD EPYC).", "r²SCAN single point with band energies (10 atoms, 196 k-points, bands at 93 k-points): 15 s on 16 vCPUs (AMD EPYC).", "r²SCAN single point with density of states (10 atoms, 147 k-points, 1,176-point k-mesh for the density of states): 15 s on 16 vCPUs (AMD EPYC).", "r²SCAN+SOC single point with density of states (10 atoms, 147 k-points, 1,176-point k-mesh for the density of states): 53 s on 16 vCPUs (AMD EPYC).", "Together these used 58 vCPU-minutes."]}}